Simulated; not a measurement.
{"material": "A free film of α (corundum, R-3c) Al2O3 with (0001) faces, 7 layers of cations thick, in a 2×2 cell, at its crystal's own lattice, bare, doped with 1 × (1 Sc for Al) in the cell", "series": ["A free film of α (corundum, R-3c) Al2O3 with (0001) faces, 7 layers of cations thick, in a 2×2 cell, at its crystal's own lattice, bare, doped with 1 × (a dopant's neutral group) in the cell. What changes is the dopant."], "method": "Plane-wave PAW DFT in VASP 6.6.1, with static nuclei and a 600 eV cutoff, on a neutral periodic film of Al55ScO84 with 14 Å of vacuum and a dipole correction. It was cut from the crystal's r²SCAN+rVV10 structure (indexed on a cell of 4.750, 4.750 and 12.963 Å at 90.0°, 90.0° and 120.0°), with a face of 9.499 × 9.499 Å at 60.0°. Energies are on a 1×2 k-mesh that is shifted off Γ. Levels are on a 2×2 one with Γ, which can miss a band's edge, and so are HSE06's energies, as differences from r²SCAN+rVV10's. One-shot HSE06 is HSE06's energy and levels on r²SCAN+rVV10's orbitals, without self-consistency. There is no vibrational energy, substrate or electrode. The cell has 56 cation sites, 8 in each layer, so the dopants aren't dilute. At each depth the learned potential PET-MAD, with an electrostatic term of ours, searched their sites and surroundings, from the undoped film's r²SCAN+rVV10 structure. The dopants stay in the named layers of cations, or for an anion beside them, and anything that only balances their charge may lie about a layer further. The middle is only 3 layers under a face's, so it isn't the bulk. r²SCAN+rVV10 relaxed the lowest few, with every atom free and steps from PET-MAD, and the other functionals' values are single points on the lowest that keeps the phase, or failing that the lowest. For the solution energy the undoped film takes up 1 cation of bixbyite Sc2O3 and gives off 1 cation of corundum. By our own mark, a doped film keeps its phase if the bonds of the half of its cations that lie furthest from the dopants are, as vectors, within 0.16 Å of the undoped film's on average.", "known_errors": ["r²SCAN+rVV10's segregation energies, against 4 estimated from annealed surfaces (Y in ZrO2 and Al2O3, Ca in MgO and Mg in Al2O3): 143% off on average (our mark is 50%), and 3 are too large in size; 4 of 4 have the right sign. This missed our marks. Their trends across dopants, and the solution energies, are unchecked.", "The crystals' ionisation energies in HSE06, one-shot or self-consistent, against 9 from photoemission on oxides and GaN: 7% off on average (our mark is 10%), and 3 are too large in size; the changes between them are 71% off (mark 50%), and 24 of 27 go the right way. This missed our marks.", "A search with twice the effort, from another seed, found a lower form, by over 0.05 eV a cell, in 3 of 35 of the dopants' depths that keep their phase. The largest gain was 1.05 eV a cell, or 70% of their mean solution energy.", "In PBEsol, Quantum ESPRESSO's energies for each area differ from VASP's by 1.1% on average, in 82 of our bare films.", "On average over the 27 of our bare Al2O3 films that had both, one-shot HSE06 differs from self-consistent HSE06 by 0.2% in the energy for each area, +0.06 eV (+0.8%) in the ionisation energy and -0.01 eV (-0.2%) in the gap.", "A dopant's own empty level may be further off. One-shot gaps are wider than self-consistent ones by 10% in TiO2, 32% in CeO2, and within 5% of them in our other compounds that had both.", "A doped film often has several nearly tied forms, and which is lowest can change the vacuum's step by 1 eV, or as much as its whole size."], "thickness_at_the_crystal's_density_nm": 1.51, "segregation_energy_eV_per_Sc": {"about": "The film's energy with the dopants there, over that with them in its middle.", "in the top layer": {"r²SCAN+rVV10": -0.614, "r²SCAN": -0.632, "PBEsol": -0.69, "LDA": -0.565, "one-shot HSE06": -0.493, "methods_agree_on_the_sign": "yes"}, "in the second layer": {"r²SCAN+rVV10": -0.12, "r²SCAN": -0.126, "PBEsol": -0.065, "LDA": -0.055, "one-shot HSE06": -0.107, "methods_agree_on_the_sign": "yes"}}, "about_the_edges": "Against the vacuum beside each face. The film's own edges are its last filled and first empty levels, wherever in the film they lie.", "the_undoped_film's_own_edges_eV": {"r²SCAN+rVV10": {"top": {"ionisation_energy": 6.64, "electron_affinity": 1.24}, "bottom": {"ionisation_energy": 6.65, "electron_affinity": 1.25}, "gap": 5.4}, "one-shot HSE06": {"top": {"ionisation_energy": 7.47, "electron_affinity": 1.19}, "bottom": {"ionisation_energy": 7.48, "electron_affinity": 1.2}, "gap": 6.28}}, "about_the_sites": "Coordinations are Hoppe's effective ones, with their weighted bond lengths, and charges are Bader's.", "with_the_dopants": {"in the top layer": {"search": "PET-MAD relaxed 176 starts, of which 0 left the phase, and r²SCAN+rVV10 relaxed 1. Of PET-MAD's starts, 2 came from the forms that like dopants or hosts take.", "r²SCAN+rVV10_change_in_the_bonds_far_from_them_A": 0.0, "that_change_in_each_layer_from_the_top_A": [0.1, 0.02, 0.01, 0.01, 0.0, 0.0, 0.0], "solution_energy_eV_per_Sc": {"r²SCAN+rVV10": 0.438, "r²SCAN": 0.465, "PBEsol": 0.339, "LDA": 0.307, "one-shot HSE06": 0.566, "methods_agree_on_the_sign": "yes"}, "change_from_the_undoped_film_in_the_top's_vacuum_over_the_bottom's_eV": {"r²SCAN+rVV10": -0.92, "r²SCAN": -0.93, "PBEsol": -0.88, "LDA": -0.87}, "the_film's_own_edges_eV": {"r²SCAN+rVV10": {"top": {"ionisation_energy": 5.69, "electron_affinity": 1.23}, "bottom": {"ionisation_energy": 6.63, "electron_affinity": 2.16}, "gap": 4.46}, "one-shot HSE06": {"top": {"ionisation_energy": 6.51, "electron_affinity": 1.15}, "bottom": {"ionisation_energy": 7.45, "electron_affinity": 2.08}, "gap": 5.36}}, "r²SCAN+rVV10_sites": [{"what": "Sc", "depth_under_the_top_layer_A": -1.14, "coordination": 3.0, "bond_A": 1.883, "bader_charge_e": 2.0}]}, "in the second layer": {"search": "PET-MAD relaxed 176 starts, of which 0 left the phase, and r²SCAN+rVV10 relaxed 2. Of PET-MAD's starts, 2 came from the forms that like dopants or hosts take. The others ended +0.23 eV from this one.", "r²SCAN+rVV10_change_in_the_bonds_far_from_them_A": 0.0, "that_change_in_each_layer_from_the_top_A": [0.06, 0.04, 0.02, 0.01, 0.0, 0.0, 0.0], "solution_energy_eV_per_Sc": {"r²SCAN+rVV10": 0.932, "r²SCAN": 0.97, "PBEsol": 0.964, "LDA": 0.817, "one-shot HSE06": 0.953, "methods_agree_on_the_sign": "yes"}, "change_from_the_undoped_film_in_the_top's_vacuum_over_the_bottom's_eV": {"r²SCAN+rVV10": -0.11, "r²SCAN": -0.11, "PBEsol": -0.1, "LDA": -0.1}, "the_film's_own_edges_eV": {"r²SCAN+rVV10": {"top": {"ionisation_energy": 6.53, "electron_affinity": 1.25}, "bottom": {"ionisation_energy": 6.65, "electron_affinity": 1.37}, "gap": 5.28}, "one-shot HSE06": {"top": {"ionisation_energy": 7.35, "electron_affinity": 1.19}, "bottom": {"ionisation_energy": 7.47, "electron_affinity": 1.31}, "gap": 6.16}}, "r²SCAN+rVV10_sites": [{"what": "Sc", "depth_under_the_top_layer_A": 0.78, "coordination": 6.0, "bond_A": 2.045, "bader_charge_e": 2.08}]}, "in the middle": {"search": "PET-MAD relaxed 176 starts, of which 0 left the phase, and r²SCAN+rVV10 relaxed 1. Of PET-MAD's starts, 2 came from the forms that like dopants or hosts take.", "r²SCAN+rVV10_change_in_the_bonds_far_from_them_A": 0.01, "that_change_in_each_layer_from_the_top_A": [0.01, 0.01, 0.03, 0.05, 0.03, 0.01, 0.01], "solution_energy_eV_per_Sc": {"r²SCAN+rVV10": 1.052, "r²SCAN": 1.096, "PBEsol": 1.029, "LDA": 0.872, "one-shot HSE06": 1.059, "methods_agree_on_the_sign": "yes"}, "change_from_the_undoped_film_in_the_top's_vacuum_over_the_bottom's_eV": {"r²SCAN+rVV10": 0.16, "r²SCAN": 0.16, "PBEsol": 0.15, "LDA": 0.15}, "the_film's_own_edges_eV": {"r²SCAN+rVV10": {"top": {"ionisation_energy": 6.68, "electron_affinity": 1.38}, "bottom": {"ionisation_energy": 6.53, "electron_affinity": 1.23}, "gap": 5.3}, "one-shot HSE06": {"top": {"ionisation_energy": 7.51, "electron_affinity": 1.33}, "bottom": {"ionisation_energy": 7.36, "electron_affinity": 1.18}, "gap": 6.18}}, "r²SCAN+rVV10_sites": [{"what": "Sc", "depth_under_the_top_layer_A": 5.4, "coordination": 5.7, "bond_A": 2.027, "bader_charge_e": 2.07}]}}, "r²SCAN+rVV10_structure_with_the_dopants_in_the_top_layer": {"cell_A": [[9.499, 0.0, 0.0], [4.75, 8.227, 0.0], [0.0, 0.0, 27.9]], "fractional_positions": {"Sc": "0.8338 0.3333 0.7497", "Al": "0.3337 0.3338 0.7221; 0.8342 0.8328 0.7221; 0.3333 0.8333 0.7221; 0.5005 0.9999 0.6890; 0.5027 0.4985 0.6886; 0.9997 0.0022 0.6886; 0.9990 0.4992 0.6886; 0.1671 0.6666 0.6795; 0.6681 0.1678 0.6793; 0.6683 0.6644 0.6793; 0.1649 0.1676 0.6793; 0.8338 0.3333 0.6133; 0.3332 0.3335 0.6113; 0.8340 0.8337 0.6113; 0.3342 0.8327 0.6113; 0.5005 0.9999 0.5959; 0.5012 0.4989 0.5957; 0.0008 0.0007 0.5957; 0.9995 0.5002 0.5957; 0.1669 0.1667 0.5354; 0.6674 0.6663 0.5354; 0.6673 0.1668 0.5354; 0.1672 0.6666 0.5353; 0.8339 0.3333 0.5183; 0.3339 0.3332 0.5175; 0.3339 0.8333 0.5175; 0.8338 0.8333 0.5175; 0.0005 0.0002 0.4581; 0.5008 0.4998 0.4581; 0.0004 0.4999 0.4581; 0.5005 0.9999 0.4580; 0.1671 0.1666 0.4403; 0.6672 0.6665 0.4403; 0.6672 0.1666 0.4403; 0.1672 0.6666 0.4403; 0.8338 0.3333 0.3800; 0.3338 0.3333 0.3799; 0.3338 0.8333 0.3799; 0.8338 0.8333 0.3799; 0.0004 0.0000 0.3640; 0.0005 0.4999 0.3640; 0.5004 0.5000 0.3640; 0.5004 0.0000 0.3640; 0.1671 0.6666 0.2964; 0.6671 0.6666 0.2964; 0.6671 0.1666 0.2964; 0.1671 0.1666 0.2964; 0.8337 0.3333 0.2869; 0.3337 0.3333 0.2869; 0.8337 0.8333 0.2869; 0.3337 0.8333 0.2869; 0.0003 0.0000 0.2504; 0.0004 0.5000 0.2504; 0.5004 0.5000 0.2504; 0.5003 0.0000 0.2503", "O": "0.1578 0.0139 0.7210; 0.8291 0.6573 0.7210; 0.5144 0.3286 0.7210; 0.6593 0.0130 0.7201; 0.3286 0.1588 0.7201; 0.5135 0.8281 0.7201; 0.3297 0.6575 0.7200; 0.1580 0.5131 0.7200; 0.0136 0.8292 0.7200; 0.8284 0.1582 0.7199; 0.6587 0.5137 0.7199; 0.0143 0.3279 0.7199; 0.1580 0.8440 0.6437; 0.3445 0.4984 0.6437; 0.9989 0.6575 0.6437; 0.3450 0.9986 0.6436; 0.4991 0.1568 0.6436; 0.6573 0.8445 0.6436; 0.4998 0.6560 0.6432; 0.1565 0.3446 0.6432; 0.8451 0.9993 0.6432; 0.6536 0.3451 0.6427; 0.0021 0.1531 0.6427; 0.8457 0.5016 0.6427; 0.6804 0.4864 0.5654; 0.8341 0.1799 0.5654; 0.9870 0.3335 0.5654; 0.3345 0.1793 0.5653; 0.6799 0.9866 0.5653; 0.4871 0.8340 0.5653; 0.1796 0.4866 0.5652; 0.3348 0.6790 0.5652; 0.9872 0.8342 0.5652; 0.1809 0.9854 0.5650; 0.4860 0.3340 0.5650; 0.8346 0.6804 0.5650; 0.0141 0.1667 0.4880; 0.8202 0.5135 0.4880; 0.6673 0.3196 0.4880; 0.5142 0.6666 0.4879; 0.1672 0.3196 0.4879; 0.8202 0.0136 0.4879; 0.5143 0.1665 0.4878; 0.3202 0.0137 0.4878; 0.0143 0.6666 0.4878; 0.6671 0.8197 0.4878; 0.3201 0.5136 0.4878; 0.1672 0.8195 0.4878; 0.8476 0.1536 0.4105; 0.9998 0.3470 0.4105; 0.4998 0.3470 0.4105; 0.6541 0.4993 0.4105; 0.8475 0.6535 0.4105; 0.1541 0.9993 0.4105; 0.9998 0.8471 0.4105; 0.3476 0.6536 0.4105; 0.1541 0.4992 0.4105; 0.4998 0.8470 0.4105; 0.3475 0.1536 0.4105; 0.6541 0.9993 0.4105; 0.6781 0.3336 0.3324; 0.8340 0.4887 0.3324; 0.9891 0.1776 0.3324; 0.1781 0.8336 0.3324; 0.3340 0.4887 0.3324; 0.9891 0.6776 0.3324; 0.6781 0.8335 0.3324; 0.1781 0.3335 0.3324; 0.3340 0.9887 0.3324; 0.4891 0.1776 0.3324; 0.8340 0.9887 0.3324; 0.4892 0.6776 0.3324; 0.6749 0.5048 0.2555; 0.1748 0.5048 0.2555; 0.1748 0.0048 0.2555; 0.0052 0.3206 0.2555; 0.5052 0.3206 0.2555; 0.6748 0.0048 0.2555; 0.0052 0.8206 0.2555; 0.8210 0.1745 0.2555; 0.8210 0.6745 0.2555; 0.3210 0.6745 0.2555; 0.5052 0.8206 0.2555; 0.3210 0.1745 0.2555"}}, "run_times": ["a crystal's r²SCAN+rVV10 relaxation in VASP, with steps from PET-MAD (10 atoms): 409 s on 8 vCPUs (AMD EPYC).", "a search of the faces with the learned potential PET-MAD, 4 runs (35 to 140 atoms): 100 to 651 s each on 16 vCPUs (AMD EPYC, Intel Xeon).", "a film's r²SCAN+rVV10 relaxation in VASP, with steps from PET-MAD (35 atoms): 553 s on 16 vCPUs (Intel Xeon).", "a film's r²SCAN+rVV10 relaxation in VASP, with steps from PET-MAD, 5 runs (140 atoms): 1,538 to 2,205 s each on 32 vCPUs (AMD EPYC, Intel Xeon).", "a search of the dopants' sites with the learned potential PET-MAD, 6 runs (140 atoms): 147 to 227 s each on 32 vCPUs (AMD EPYC, Intel Xeon).", "a search of the dopants' sites with the learned potential PET-MAD, 3 runs (140 atoms): 62 to 97 s each on 8 vCPUs (AMD EPYC).", "a film's single points in VASP, in r²SCAN+rVV10, r²SCAN, PBEsol and the LDA, with Bader's charges by critic2, 4 runs (140 atoms): 1,893 to 2,464 s each on 32 vCPUs (AMD EPYC, Intel Xeon).", "a film's one-shot HSE06 single point in VASP, after one in r²SCAN+rVV10, 4 runs (140 atoms): 2,327 to 3,698 s each on 32 vCPUs (AMD EPYC, Intel Xeon).", "a crystal's single points in VASP, in r²SCAN+rVV10, r²SCAN, PBEsol and the LDA, with Bader's charges by critic2, 2 runs (40 atoms): 531 to 1,396 s each on 16 vCPUs (AMD EPYC).", "a crystal's one-shot HSE06 single point in VASP, after one in r²SCAN+rVV10 (40 atoms): 470 s on 32 vCPUs (AMD EPYC).", "a crystal's r²SCAN+rVV10 relaxation in VASP, with steps from PET-MAD (40 atoms): 2,091 s on 16 vCPUs (AMD EPYC).", "a crystal's one-shot HSE06 single point in VASP, after one in r²SCAN+rVV10 (40 atoms): 729 s on 16 vCPUs (AMD EPYC).", "a crystal's single points in VASP, in r²SCAN+rVV10, r²SCAN, PBEsol and the LDA, with Bader's charges by critic2 (10 atoms): 185 s on 8 vCPUs (AMD EPYC).", "a crystal's one-shot HSE06 single point in VASP, after one in r²SCAN+rVV10 (10 atoms): 212 s on 8 vCPUs (AMD EPYC)."]}